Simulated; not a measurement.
{"series": "Permittivity and gap: perovskite SrTiO₃ with 4 M for Sr in 8 formula units, with its cations in a quasi-random order, as a (111) film clamped to the lattice of SrRuO₃", "what_changes": "M", "about": "These values are gathered from the members' own records, and the series may have further members that aren't given here. A pair of members is compared in the methods that have both. The methods disagree on it if two put it in opposite orders, each by more than any stated margin, and it's otherwise too close to tell if one is within that margin. Signs are counted likewise. A percentage is null where the mean size is within the margin. Agreement between methods doesn't show that they're right.", "quantities": [{"quantity": "1000 over the static permittivity normal to the film", "methods_and_checks": ["DFT in VASP at 0 K, in small ordered cells, from structures that the learned potential PET-MAD proposed. Each functional has its own relaxations. A ferroelectric cell's permittivity is that of one frozen domain. So a dopant or strain that makes it more polar can lower it here, and yet raise it at room temperature, by bringing the Curie point nearer. No such permittivity has a check against measurements. Of the checks against measurements that bear on such cells, r²SCAN+rVV10 passed 2 and missed 4, as the members' records say. It missed the check of changes with doping and alloying. A doped cell is one arrangement in one shape of cell, either of which can decide the sign of a change. Undoped SrTiO₃ is slightly ferroelectric here in r²SCAN+rVV10 and PBEsol, but not in the LDA, so a change that undoes this can raise its permittivity. The real crystal isn't polar even when cold, because of its ions' quantum motion, which is left out here."], "members": [{"member": "Ba", "note": "As the cell repeats, its added Ba atoms form an endless network of sites under 4 Å apart. By formal charges, its ions' shifts give a polarisation in µC/cm² of 15.6 in r²SCAN+rVV10, 16.5 in PBEsol and 8.7 in the LDA. Its own record lists a doubt.", "r²SCAN+rVV10": 11.4, "PBEsol": 11.1, "LDA": 3.1}, {"member": "Ca", "note": "As the cell repeats, its added Ca atoms form an endless network of sites under 4 Å apart. Its own record lists a doubt."}]}, {"quantity": "1000 over the mean static permittivity", "methods_and_checks": ["DFT in VASP at 0 K, in small ordered cells, from structures that the learned potential PET-MAD proposed. Each functional has its own relaxations. A ferroelectric cell's permittivity is that of one frozen domain. So a dopant or strain that makes it more polar can lower it here, and yet raise it at room temperature, by bringing the Curie point nearer. No such permittivity has a check against measurements. Of the checks against measurements that bear on such cells, r²SCAN+rVV10 passed 2 and missed 4, as the members' records say. It missed the check of changes with doping and alloying. A doped cell is one arrangement in one shape of cell, either of which can decide the sign of a change. Undoped SrTiO₃ is slightly ferroelectric here in r²SCAN+rVV10 and PBEsol, but not in the LDA, so a change that undoes this can raise its permittivity. The real crystal isn't polar even when cold, because of its ions' quantum motion, which is left out here."], "members": [{"member": "Ba", "note": "As the cell repeats, its added Ba atoms form an endless network of sites under 4 Å apart. By formal charges, its ions' shifts give a polarisation in µC/cm² of 15.6 in r²SCAN+rVV10, 16.5 in PBEsol and 8.7 in the LDA. Its own record lists a doubt.", "r²SCAN+rVV10": 7.9, "PBEsol": 7.8, "LDA": 2.8}, {"member": "Ca", "note": "As the cell repeats, its added Ca atoms form an endless network of sites under 4 Å apart. Its own record lists a doubt."}]}, {"quantity": "the permittivity between fields of ±1 MV/cm normal to the film", "methods_and_checks": ["DFT in VASP at 0 K, in small ordered cells, from structures that the learned potential PET-MAD proposed. Each functional has its own relaxations. Of the checks against measurements that bear on such cells, r²SCAN+rVV10 passed none and missed 1, as the members' records say. A doped cell is one arrangement in one shape of cell, either of which can decide the sign of a change."], "members": [{"member": "Ba", "note": "As the cell repeats, its added Ba atoms form an endless network of sites under 4 Å apart. The field switches it in every functional. Its own record lists a doubt.", "r²SCAN+rVV10": 353.0, "PBEsol": 368.0, "LDA": 303.0}, {"member": "Ca", "note": "As the cell repeats, its added Ca atoms form an endless network of sites under 4 Å apart. The field switches it in every functional. Its own record lists a doubt."}]}, {"quantity": "the gap, in eV", "methods_and_checks": ["DFT in VASP at 0 K, in small ordered cells, from structures that the learned potential PET-MAD proposed. Each functional has its own relaxations, but for the hybrids and any G₀W₀, which are on the r²SCAN+rVV10 structures. Of the checks against measurements that bear on such cells, HSE06 passed 1 and missed none, as the members' records say. A doped cell is one arrangement in one shape of cell, either of which can decide the sign of a change."], "members": [{"member": "Ba", "note": "As the cell repeats, its added Ba atoms form an endless network of sites under 4 Å apart. Its own record lists a doubt.", "r²SCAN+rVV10": 2.44, "PBEsol": 2.05, "LDA": 1.88, "HSE06": 3.55, "dielectric-dependent hybrid": 3.49}, {"member": "Ca", "note": "As the cell repeats, its added Ca atoms form an endless network of sites under 4 Å apart. Its own record lists a doubt.", "r²SCAN+rVV10": 2.44, "PBEsol": 2.1, "LDA": 2.07, "HSE06": 3.59, "dielectric-dependent hybrid": 3.6}], "agreement": {"margin": 0.02, "all methods": {"on_each_member's_sign": {"agree": 2, "disagree": 0}, "on_each_pair's_order": {"agree": 0, "disagree": 0, "too_close_to_tell": 1}}, "PBEsol against r²SCAN+rVV10": {"on_each_member's_sign": {"agree": 2, "disagree": 0}, "on_each_pair's_order": {"agree": 0, "disagree": 0, "too_close_to_tell": 1}, "mean_difference": -0.365, "mean_absolute_difference_as_percent_of_the_mean_size": 15.0, "mean_absolute_difference_in_changes_between_members_as_percent_of_their_mean_size": null}, "LDA against r²SCAN+rVV10": {"on_each_member's_sign": {"agree": 2, "disagree": 0}, "on_each_pair's_order": {"agree": 0, "disagree": 0, "too_close_to_tell": 1}, "mean_difference": -0.465, "mean_absolute_difference_as_percent_of_the_mean_size": 19.1, "mean_absolute_difference_in_changes_between_members_as_percent_of_their_mean_size": null}, "HSE06 against r²SCAN+rVV10": {"on_each_member's_sign": {"agree": 2, "disagree": 0}, "on_each_pair's_order": {"agree": 0, "disagree": 0, "too_close_to_tell": 1}, "mean_difference": 1.13, "mean_absolute_difference_as_percent_of_the_mean_size": 46.3, "mean_absolute_difference_in_changes_between_members_as_percent_of_their_mean_size": null}, "dielectric-dependent hybrid against r²SCAN+rVV10": {"on_each_member's_sign": {"agree": 2, "disagree": 0}, "on_each_pair's_order": {"agree": 0, "disagree": 0, "too_close_to_tell": 1}, "mean_difference": 1.11, "mean_absolute_difference_as_percent_of_the_mean_size": 45.3, "mean_absolute_difference_in_changes_between_members_as_percent_of_their_mean_size": null}}}]}